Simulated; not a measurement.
{"material": "amorphous As₂₈Se₇₂", "family": "selector and phase-change alloys", "design": {"base": "Se", "second": "As", "second_percent": 28, "third": null, "third_percent": 0, "fourth": null, "fourth_percent": 0}, "nominal_atomic_percent": {"As": 28.0, "Se": 72.0}, "method": "One cell of this glass, which learned potentials quenched from the melt and DFT then relaxed. One cell's values scatter about the glass's. The melts were cooled under a load, which was chosen to bring six trial glasses near their measured densities. So fast a quench leaves more disorder than a real glass has, and the composition may really crystallise or unmix. VASP then calculated the cells in r²SCAN+rVV10 at one k-point, without spin. A cell counts as relaxed if no force is over 0.15 eV/Å. A learned potential proposes how the ions follow a strain or a field, and directions in which it slides are pinned. That can leave one cell's modulus a fifth too high. The moduli are Voigt's averages, an upper bound. Neighbours are counted within 0.4 Å of the sum of their covalent radii but not across four-membered rings, and their means are over the atoms. The mean bond length averages each kind of bond's median. The formation energy is from the elements' crystals and molecules, whose runs had their own cutoff and k-meshes, with no correction. The electrons' responses are plain r²SCAN's. The spectrum is of independent electrons on a finer mesh, with the empty bands raised by HSE06's shift. Tauc's line is fitted where α is 100,000 to 400,000 per cm. The index is at 1550 nm, from that spectrum alone. The index leaves out the defects' absorption, below the Tauc gap or under 0.25 eV in r²SCAN. A nearly gapless cell's index can be a fifth from the others'.", "check_against_measurements": {"summary": "Against measurements on chalcogenide films and glasses, this method's mean error, and its root-mean-square error in a change, were: density 3% low and 4% (32 cases, and 1 with no value); Young's modulus 14% low and 20% (32 cases); index 7% high and 11% (18 cases); dielectric constant κ 4% high and 24% (8 cases, and 2 with no value); Tauc gap 22% low and 29% (27 cases). Over amorphous materials of all sorts, they were 1% high and 2% for 50 bond lengths, and 1% high and 13% for 53 coordination numbers. Between like materials the Tauc gap did no better than predicting no change. There were too few cases to judge dielectric constant κ. No formation energy or thermal conductivity was compared.", "properties": {"density": {"bar": "met", "least_change_taken_as_resolved": "10%"}, "Young's modulus": {"bar": "missed, with an error in a change of 20%, against a bar of 13% and 44% for predicting no change", "least_change_taken_as_resolved": "22%"}, "refractive index": {"bar": "missed, with an error in a change of 11%, against a bar of 3.5% and 22% for predicting no change", "least_change_taken_as_resolved": "13%"}, "mean bond length": {"bar": "missed, with an error in a change of 2.7% among films, against a bar of 2% and 22% for predicting no change", "least_change_taken_as_resolved": "4%"}, "mean coordination number": {"bar": "missed, with an error in a change of 13% (15% among films), against a bar of 10% and 69% for predicting no change", "least_change_taken_as_resolved": "17%"}}, "failed": {"Tauc gap, between like materials": "an error in a change of 29%, against a bar of 9% and 24% for predicting no change"}}, "atoms_in_the_cell": {"As": 28, "Se": 72}, "density_g_per_cm3": 4.41, "mean_coordination": 2.26, "mean_bond_length_angstrom": 2.408, "formation_energy_ev_per_atom": 0.001, "failures": ["It gave no elastic constants. The learned potential, which proposes the ions' moves, kept sliding into other minima."], "structure_from_the_learned_potential": {"cubic_cell_side_angstrom": 14.294, "positions_angstrom": {"As": [[9.676, 10.615, 0.447], [8.428, 3.058, 3.373], [6.994, 14.011, 2.423], [1.548, 14.284, 0.541], [7.765, 2.709, 6.714], [3.045, 7.391, 0.273], [7.894, 9.935, 6.071], [10.363, 5.158, 7.102], [11.818, 7.299, 9.877], [13.763, 7.757, 6.635], [13.473, 0.781, 7.598], [5.392, 3.4, 11.884], [2.391, 11.681, 10.009], [13.871, 4.169, 6.273], [5.521, 10.691, 8.669], [2.415, 3.757, 13.859], [7.922, 0.799, 11.36], [3.415, 13.656, 7.162], [10.741, 1.851, 9.42], [0.546, 11.555, 5.922], [4.847, 2.386, 3.945], [10.364, 2.255, 13.514], [3.569, 10.611, 2.516], [11.736, 10.375, 3.65], [11.744, 1.928, 2.578], [5.679, 5.547, 2.484], [7.162, 6.56, 7.696], [8.609, 8.427, 10.738]], "Se": [[5.539, 10.447, 11.115], [12.786, 0.481, 9.906], [0.728, 10.152, 9.069], [9.318, 14.151, 1.704], [6.184, 8.269, 6.15], [12.164, 5.188, 8.729], [13.57, 1.499, 4.113], [12.556, 12.691, 0.933], [5.463, 2.536, 7.565], [3.459, 4.199, 10.621], [3.507, 8.779, 11.324], [11.303, 1.8, 7.058], [10.689, 3.95, 3.342], [11.779, 5.115, 13.623], [7.205, 13.413, 4.768], [1.216, 10.902, 2.134], [2.356, 8.839, 8.017], [2.972, 11.503, 6.127], [4.332, 2.294, 13.734], [1.794, 13.79, 8.954], [12.102, 10.451, 0.342], [7.904, 10.75, 8.378], [3.815, 8.483, 3.683], [11.18, 11.694, 5.673], [4.13, 3.533, 5.909], [2.254, 7.21, 2.526], [2.613, 14.117, 12.683], [9.44, 7.359, 7.542], [12.263, 3.217, 12.364], [10.09, 6.62, 11.376], [3.02, 7.271, 9.649], [13.529, 7.735, 0.435], [7.524, 8.514, 12.929], [7.404, 4.155, 1.475], [12.711, 13.842, 13.229], [10.785, 8.242, 4.198], [6.587, 7.097, 9.915], [6.591, 11.878, 1.366], [7.596, 4.526, 5.105], [6.197, 11.295, 4.98], [5.693, 1.366, 10.625], [13.717, 5.431, 0.693], [3.553, 9.758, 0.255], [8.668, 3.078, 12.018], [10.484, 0.232, 3.723], [10.463, 14.268, 12.645], [13.858, 6.61, 11.056], [12.119, 11.929, 8.883], [12.549, 6.759, 4.774], [0.47, 3.502, 4.118], [11.438, 10.123, 7.398], [3.734, 4.079, 2.691], [12.084, 10.792, 10.918], [3.636, 14.105, 1.767], [0.158, 8.263, 12.539], [9.476, 10.73, 2.92], [9.888, 10.832, 11.621], [0.693, 2.668, 7.809], [0.28, 9.345, 4.978], [1.581, 3.258, 11.648], [5.245, 6.36, 0.263], [8.898, 0.312, 9.188], [7.147, 12.318, 11.94], [5.427, 13.097, 8.362], [1.336, 12.102, 12.11], [5.737, 12.905, 13.686], [1.162, 5.976, 6.422], [8.704, 3.993, 8.525], [0.918, 2.312, 0.75], [3.14, 0.667, 3.896], [0.452, 12.515, 3.677], [9.222, 8.259, 0.231]]}}, "structure_relaxed_by_dft": {"cubic_cell_side_angstrom": 14.311, "positions_angstrom": {"As": [[9.596, 10.604, 0.476], [8.411, 3.078, 3.466], [7.031, 14.079, 2.38], [1.449, 0.039, 0.514], [7.768, 2.668, 6.782], [2.995, 7.406, 0.349], [7.945, 9.917, 6.012], [10.329, 5.115, 7.164], [11.848, 7.305, 9.944], [13.752, 7.741, 6.634], [13.53, 0.838, 7.623], [5.388, 3.365, 11.907], [2.433, 11.749, 9.993], [13.944, 4.161, 6.253], [5.574, 10.791, 8.612], [2.345, 3.786, 13.757], [7.969, 0.718, 11.358], [3.434, 13.724, 7.14], [10.792, 1.858, 9.429], [0.589, 11.576, 5.963], [4.825, 2.358, 3.925], [10.47, 2.107, 13.536], [3.511, 10.671, 2.514], [11.775, 10.324, 3.625], [11.778, 1.997, 2.576], [5.638, 5.561, 2.541], [7.181, 6.607, 7.686], [8.631, 8.416, 10.847]], "Se": [[5.627, 10.474, 11.061], [12.852, 0.558, 9.933], [0.801, 10.162, 9.06], [9.341, 14.153, 1.551], [6.212, 8.259, 6.133], [12.194, 5.231, 8.718], [13.56, 1.474, 4.148], [12.553, 12.586, 0.932], [5.443, 2.5, 7.621], [3.473, 4.225, 10.632], [3.342, 8.74, 11.449], [11.381, 1.922, 7.078], [10.664, 3.953, 3.491], [11.789, 4.84, 14.113], [7.219, 13.453, 4.729], [1.147, 10.897, 2.163], [2.405, 8.843, 8.004], [3.029, 11.53, 6.161], [4.281, 2.324, 13.749], [1.832, 13.859, 8.949], [12.005, 10.436, 0.168], [7.956, 10.785, 8.279], [3.799, 8.567, 3.698], [11.164, 11.689, 5.621], [4.186, 3.523, 5.926], [2.185, 7.305, 2.597], [2.578, 14.073, 12.724], [9.462, 7.362, 7.556], [12.249, 3.311, 12.399], [10.15, 6.679, 11.509], [3.168, 7.325, 9.711], [13.526, 7.744, 0.369], [7.474, 8.448, 13.0], [7.379, 4.174, 1.562], [12.788, 13.825, 13.289], [10.848, 8.182, 4.199], [6.548, 7.287, 9.871], [6.497, 11.956, 1.378], [7.579, 4.517, 5.218], [6.257, 11.313, 4.889], [5.71, 1.276, 10.728], [13.855, 5.482, 0.788], [3.596, 9.748, 0.273], [8.654, 2.915, 12.156], [10.511, 0.201, 3.56], [10.578, 14.179, 12.551], [13.852, 6.534, 11.132], [12.26, 11.861, 8.808], [12.686, 6.773, 4.676], [0.503, 3.451, 4.107], [11.331, 10.138, 7.384], [3.696, 4.063, 2.705], [12.0, 10.895, 10.941], [3.548, 14.13, 1.72], [0.154, 8.29, 12.512], [9.539, 10.856, 2.914], [9.765, 10.99, 11.466], [0.789, 2.693, 7.791], [0.285, 9.38, 5.019], [1.592, 3.193, 11.543], [5.216, 6.387, 0.329], [8.921, 0.326, 9.139], [7.144, 12.248, 11.936], [5.49, 13.182, 8.279], [1.319, 12.078, 12.088], [5.803, 13.064, 13.684], [1.183, 6.012, 6.394], [8.691, 3.99, 8.595], [0.838, 2.365, 0.663], [3.11, 0.629, 3.87], [0.483, 12.548, 3.715], [9.144, 8.24, 0.308]]}}, "run_times": ["melt and quench on a learned NEP in LAMMPS, and an anneal on PET-MAD-S 1.6, 6 runs (100 atoms): 739 to 891 s each on 4 vCPUs (AMD EPYC, Intel Xeon).", "r²SCAN+rVV10 relaxation in VASP, 6 runs (100 atoms): 879 to 1,586 s each on 16 vCPUs (AMD EPYC, Intel Xeon).", "r²SCAN response to a field in VASP, 4 runs (100 atoms): 2,341 to 4,036 s each on 16 vCPUs (AMD EPYC, Intel Xeon).", "r²SCAN+rVV10 force constants in VASP, 4 runs (100 atoms): 465 to 912 s each on 16 vCPUs (AMD EPYC, Intel Xeon).", "r²SCAN+rVV10 elastic constants in VASP, 5 runs (100 atoms): 664 to 1,295 s each on 16 vCPUs (AMD EPYC).", "HSE06 levels in VASP, 4 runs (100 atoms): 184 to 264 s each on 16 vCPUs (AMD EPYC).", "r²SCAN optical spectrum in VASP, 4 runs (100 atoms): 566 to 880 s each on 16 vCPUs (AMD EPYC).", "r²SCAN+rVV10 elastic constants in VASP, with no result: 336 s on 16 vCPUs (AMD EPYC)."]}